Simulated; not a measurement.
{"formula": "ZnTi4N3", "space_group": "P6_3/mmc", "property": "orbital make-up of the electronic states", "method": {"name": "r²SCAN, with Löwdin's projections of the states", "program": "our DFT code", "known_error": "In our tests on 61 crystals, our DFT code and VASP agreed within 0.05 eV on a centre and 1 point on a share nine times in ten, but another choice of orbitals often changes a share by 10 to 60% of itself, and typically moves a centre by 0.1 eV, or by 0.3 for an early metal's d and 0.7 for a metal's p."}, "notes": ["Our DFT code projects the states on free atoms' orbitals, made orthogonal by Löwdin's method, and our own script averages over energy, so counts and shares are approximate.", "A shell's centre is the mean energy of the middle 80% of its filled states, over all its element's atoms, and its marks are the means around their 10% and 90% points. Its count includes its share of the bonds, so a formally empty shell has one too.", "What a shell has below the lowest energy that is counted, as in the 2s bands of N, O and F, is left out, so its count can be short.", "In our tests against measurement (in arXiv:1505.05245 and arXiv:2007.11150), r²SCAN put the d states of Zn and Cd 1.6 to 3.2 eV too high.", "Energies are from the Fermi level, and states are counted down to −12 eV, or −17 for Zn 3d. A shell may have gaps between its marks, so its centre is a mean and needn't be a level. Weight in a distant band can pull a mark far out, and the centre too.", "Densities of states are of both spins, and are converged to about 5%, except beside narrow peaks and in dips. Those at the Fermi level are averaged over about 0.1 eV, so beside a steep edge they take in its tail.", "The rest of the states lies in shells that aren't named, such as most elements' outer s, or in no orbital, as between the atoms. Most metals' empty p shells aren't projected on, so their neighbours' counts and shares take in part of that weight."], "values": {"filled_shells": {"Zn 3d": {"electrons_per_atom": 9.9, "centre_eV": -6.88, "lower_mark_eV": -7.2, "upper_mark_eV": -6.6}, "Ti 3d": {"electrons_per_atom": 2.6, "centre_eV": -3.06, "lower_mark_eV": -6.4, "upper_mark_eV": -0.3}, "N 2p": {"electrons_per_atom": 4.2, "centre_eV": -5.5, "lower_mark_eV": -7.0, "upper_mark_eV": -3.9}}, "states_at_the_fermi_level_per_eV_per_atom": 0.53, "mean_states_per_eV_per_atom_in_ranges_from_the_fermi_level": {"−1.5 to 0 eV": 0.48, "−0.3 to 0 eV": 0.48, "0 to 0.3 eV": 0.45, "0 to 1.5 eV": 0.52}, "shares_at_the_fermi_level_percent": {"Ti 3d": 85, "N 2p": 5, "Zn 3d": 1, "the rest": 10}, "states_at_the_fermi_level_per_eV_per_atom_of_its_element": {"Zn 3d": 0.034, "Ti 3d": 0.9, "N 2p": 0.069}}, "structure": {"cell": {"a": 2.993, "c": 23.133}, "sites": [["Zn", "2c", "1/3", "2/3", 0.25], ["Ti", "4e", 0, 0, 0.1547], ["Ti", "4f", "1/3", "2/3", 0.054], ["N", "2a", 0, 0, 0], ["N", "4f", "1/3", "2/3", 0.6065]], "relaxed_in": "r²SCAN", "starting_structure": "a calculated one from the Open Quantum Materials Database"}, "ground_state": {"method": "r²SCAN", "program": "our DFT code", "energy_above_hull_meV_per_atom": 26, "magnetic_order": "none"}, "notes_on_the_results": {"notes": ["Within 1.5 eV of the Fermi level the density of states, per eV and atom and averaged over about 0.1 eV, is highest (0.99) at +1.15 eV. Within 1.5 eV of the Fermi level it is lowest (0.22) at +0.35 eV."]}, "run_times": {"this_property": ["Our DFT code, r²SCAN single point with density of states (16 atoms, 588 k-points, 1,875-point k-mesh for the density of states): 22 s on 16 vCPUs (AMD EPYC)."]}}